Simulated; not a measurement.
{"formula": "WFeB2", "space_group": "Amm2", "property": "plasma frequency and Fermi velocity", "method": {"name": "r²SCAN", "program": "The DFT code and BoltzTraP2 26.3.1", "known_error": "In our tests on 28 metals, its plasma frequencies missed the measured ones by 13% in the median and were mostly too high, most of all in the magnets Fe and FeSn, at 1.7 and 2.6 times the measured."}, "notes": ["BoltzTraP2 interpolated the bands from 808 irreducible k-points. The sums over the Fermi surface are at 300 K, without spin–orbit coupling. The plasma frequency is Drude's, unscreened. All electrons are taken to have one mean free path λ, which isn't calculated. Correlations that make electrons heavier are left out.", "These are the figures of the magnetic order that is given, and can change much with that order.", "The remaining notes are on the crystal's structure and ground state.", "r²SCAN puts the magnetic metals Cr, Fe and Co too low in energy beside many of their compounds, so one that has been made can seem unstable, most of all where that element is among its competing phases.", "r²SCAN can give a metal moments that are too large, or that the real one lacks, and can choose the wrong order."], "caution": "The crystal's structure or ground state is in some doubt; see the notes after the results.", "structure": {"cell": {"a": 3.023, "b": 3.099, "c": 8.01}, "sites": [["W", "2a", 0, 0, 0], ["Fe", "2b", 0.5, 0, 0.2874], ["B", "2a", 0, 0, 0.715], ["B", "2b", 0.5, 0, 0.5864]], "relaxed_in": "r²SCAN", "starting_structure": "a calculated one from the Alexandria database"}, "values": {"plasma_frequency_eV": 4.8, "rms_fermi_velocity_1e5_m_per_s": 4.47, "resistivity_times_mean_free_path_1e-16_ohm_m2": 10.2, "lowest_plasma_frequency_eV": 4.37, "highest_plasma_frequency_eV": 5.18, "resistivity_times_mean_free_path_along_best_axis_1e-16_ohm_m2": 8.24, "resistivity_times_mean_free_path_along_worst_axis_1e-16_ohm_m2": 13.5, "spin_polarisation_of_current_percent": -25}, "ground_state": {"method": "r²SCAN", "program": "dft", "energy_above_hull_meV_per_atom": 59, "magnetic_order": "ferromagnetic", "kind_of_order_is_decided_in_this_method": false}, "notes_on_the_results": {"notes": ["The plasma frequency is 5.18 eV along a, 4.82 along b and 4.37 along c, with a root mean square of 4.80.", "The resistivity times λ is 8.24 × 10⁻¹⁶ Ω m² along a, 10.2 along b and 13.5 along c, with a harmonic mean of 10.2.", "The mean plasma frequency is 2.94 eV for the majority spin and 3.80 eV for the minority spin, which add in squares. In these sums the two spins have 0.17 and 0.24 states per eV and atom, with root-mean-square velocities of 4.26 and 4.61 × 10⁵ m/s. With one relaxation time, the current's spin polarisation is 25%, in favour of the minority spin.", "The remaining notes are on the crystal's structure and ground state.", "The magnetic order is undecided, since the lowest states are too close to rank with confidence."]}, "run_times": {"this_property": ["r²SCAN single point with band energies, 3 runs (4 atoms, 5,400 k-points, spin-polarised): from 17 s (bands at 320 k-points) to 21 s (bands at 808 k-points) on 16 vCPUs (AMD EPYC), summing to 56 s.", "BoltzTraP2, band interpolation and Boltzmann transport, 2 runs (4 atoms, 5 bands): 6 s (335 irreducible k-points) and 8 s (808 irreducible k-points) on 4 vCPUs (AMD EPYC).", "Together these used 16 vCPU-minutes."]}}